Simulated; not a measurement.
{"formula": "Pt(IO3)4", "space_group": "P-1", "property": "refractive index and optical absorption", "method": {"name": "r²SCAN+rVV10 by independent particles, moved to HSE06's gap, without excitons, local fields, phonons or spin–orbit coupling", "program": "dft", "known_error": "In our tests on 54 crystals with direct gaps over 1.2 eV, it missed the refractive index measured below the gap by 3% on average, while Abbe numbers were about a quarter too high, and absorption near the edge was often only half the measured."}, "notes": ["Local fields would lower the index and the absorption most for light polarised perpendicular to its layers. In our tests on four layered semiconductors, that index less the one within the layers was 0.2 to 0.6 too high, so a large birefringence may be half the real one, and a small one many times too small or of the wrong sign. If p, d or f levels of Pt and I form a band edge, spin–orbit coupling mixes them, which can brighten a weak or forbidden transition, though not one that parity forbids.", "If this gap lies between the filled and the empty d levels of Pt, excitations within that shell can absorb light far below it.", "The onsets share the error of HSE06's gap. We have no test on such crystals, and in our tests on nine compounds of Pd, Pt or Ir without moments, none an oxide, fluoride or chloride, HSE06 missed the measured gap by 0.3 eV on average, either way.", "Coordinates of k are in the reciprocal axes of the conventional cell.", "The remaining notes are on the crystal's structure and ground state.", "In our tests on compounds of Rh, Ir, Pd, Pt or Au with oxygen or a halogen, the gap in r²SCAN+rVV10 was typically 30 to 50% narrower than HSE06's, which may itself be too wide."], "caution": "Some of these results are doubtful; see the notes after them.", "values": {"refractive_index_at_long_wavelengths": 2.22, "electronic_permittivity": 4.95, "refractive_index_at_589_nm": 2.32, "refractive_index_at_589_nm_by_polarisation": {"at 21° from a": 2.2, "at 24° from b": 2.36, "at 31° from c": 2.39}, "birefringence_at_long_wavelengths": 0.179, "birefringence_at_589_nm": 0.197, "abbe_number": 18, "onset_of_direct_absorption_at_1_per_μm_eV": 3.56, "onset_above_band_gap_eV": 0.2, "onset_of_direct_absorption_at_10_per_μm_eV": 4.09, "direct_absorption_at_589_nm_per_μm": 0, "efficiency_of_an_ideal_solar_cell_0.5_μm_thick_by_direct_absorption_percent": 1.0}, "structure": {"cell": {"a": 4.718, "b": 6.434, "c": 8.215, "alpha": 86.18, "beta": 87.72, "gamma": 89.06}, "sites": [["Pt", "1a", 0, 0, 0], ["I", "2i", 0.0126, 0.2968, 0.6557], ["I", "2i", 0.4934, 0.2213, 0.2474], ["O", "2i", 0.1797, 0.2322, 0.8576], ["O", "2i", 0.1851, 0.55, 0.6189], ["O", "2i", 0.1773, 0.0502, 0.2102], ["O", "2i", 0.2681, 0.1487, 0.5388], ["O", "2i", 0.318, 0.8026, 0.9541], ["O", "2i", 0.324, 0.4588, 0.1863]], "relaxed_in": "r²SCAN+rVV10", "starting_structure": "a guess, made by putting other elements into another crystal's structure, and relaxing or resizing it with learned potentials"}, "ground_state": {"method": "r²SCAN+rVV10", "program": "dft", "energy_above_hull_meV_per_atom": 13, "magnetic_order": "none"}, "notes_on_the_results": {"notes": ["Every transition is moved up by 1.16 eV, which makes the least direct gap 3.49 eV, as in HSE06. The band gap in HSE06 is 3.36 eV, and without phonons nothing is absorbed between the two.", "The transition across r²SCAN+rVV10's least direct gap, at the zone-boundary point k = (0.5, 0.5, 0.5), is forbidden or nearly so: its Kane energy 2|p|²/m is under 0.01 eV. The first transition at that point whose mean Kane energy is 1 eV or more lies 1.36 eV higher.", "The polarisations' onsets lie close together: their spread, from where one reaches 1 per μm to where all do, is 0.04 eV.", "Up to 10 eV, the mean ε₂, smoothed by 0.1 eV, has a peak of 7.4 at 6.1 eV.", "Spin–orbit coupling, which is left out, narrows the least direct gap by 0.05 eV, and may move the onsets by as much."]}, "run_times": {"this_property": ["HSE06 single point with band energies (17 atoms, 40 k-points, bands at 9 k-points): 44 s on 16 vCPUs (Intel Xeon).", "r²SCAN+rVV10 single point with independent-particle optics (17 atoms, 72 k-points, 36-point k-mesh for the optics, 137 bands, k·p interpolation between the k-points): 58 s on 16 vCPUs (Intel Xeon).", "r²SCAN+rVV10 single point with independent-particle optics (17 atoms, 72 k-points, 1 k-point for the optics, 30 empty bands): 19 s on 16 vCPUs (Intel Xeon).", "Together these used 32 vCPU-minutes."]}}